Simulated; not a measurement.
{"formula": "MoO2(NO3)2", "space_group": "P2_1/c", "property": "dielectric response", "method": {"name": "r²SCAN perturbation theory for the field, and r²SCAN+rVV10 finite displacements for the vibrations, at 0 K", "program": "dft", "known_error": "In our tests against measurements, in r²SCAN, electronic permittivities under 5, in transition metals' compounds, were typically 10% off (4 crystals), and static ones under 20 were 4% off (85, mostly measured at room temperature)."}, "notes": ["The indices and the reflectance, at normal incidence, hold well below the gap and above the vibrations, and the polarisability is by Clausius and Mossotti's relation. A single permittivity is a mean over directions, and the single index and the reflectance follow from the mean electronic permittivity. The principal indices are listed lowest first, and the birefringence is their spread.", "Tensors have x along a and y in the plane of a and b, and a Born tensor is that of the atom at its site's listed position, with a row for each direction of the field. An element's sites are numbered in the structure's order.", "The listed frequencies are harmonic, at Γ and transverse, with each degenerate set given once. Stability away from Γ wasn't calculated.", "The remaining notes are on the crystal's structure and ground state.", "In a wide-gap oxide of Ti, V, Nb, Ta, Mo or W, the gap in r²SCAN+rVV10 is typically 0 to 15% below the measured edge of absorption, by our tests."], "caution": "Some of these results are doubtful; see the notes after them.", "structure": {"cell": {"a": 8.293, "b": 5.155, "c": 14.61, "beta": 111.8}, "sites": [["Mo", "4e", 0.0618, 0.141, 0.1714], ["N", "4e", 0.2234, 0.6689, 0.9571], ["N", "4e", 0.3541, 0.1283, 0.7736], ["O", "4e", 0.022, 0.6282, 0.733], ["O", "4e", 0.0757, 0.5519, 0.9286], ["O", "4e", 0.1359, 0.0098, 0.0898], ["O", "4e", 0.2092, 0.6103, 0.4113], ["O", "4e", 0.2403, 0.0321, 0.695], ["O", "4e", 0.3037, 0.149, 0.2947], ["O", "4e", 0.3536, 0.5878, 0.0159], ["O", "4e", 0.4872, 0.0265, 0.821]], "relaxed_in": "r²SCAN+rVV10", "starting_structure": "a calculated one from the Materials Project"}, "values": {"static_permittivity": 4.76, "electronic_permittivity": 2.94, "ionic_permittivity": 1.82, "refractive_index": 1.72, "principal_refractive_indices": [1.643, 1.716, 1.786], "birefringence": 0.142, "reflectance_below_the_gap": 0.069, "electronic_polarisability_Å3_per_formula_unit": 13.6, "static_permittivity_tensor": [[4.62, 0, 0.1], [0, 4.94, 0], [0.1, 0, 4.72]], "electronic_permittivity_tensor": [[2.93, 0, 0.24], [0, 2.94, 0], [0.24, 0, 2.95]], "born_charges_e": [{"site": "Mo", "mean": 4.78, "tensor": [[4.4, 0.4, -0.9], [-0.54, 5.07, 0.62], [-0.87, -0.39, 4.88]]}, {"site": "N1", "mean": 1.83, "tensor": [[1.8, -0.23, 1.13], [0.04, 1.55, -0.64], [1.49, -0.93, 2.14]]}, {"site": "N2", "mean": 1.83, "tensor": [[2.35, -1.03, 1.56], [-0.76, 1.66, 0.03], [1.04, -0.06, 1.47]]}, {"site": "O1", "mean": -2.0, "tensor": [[-1.35, 1.22, 1.05], [1.51, -2.95, -1.79], [1.09, -1.48, -1.71]]}, {"site": "O2", "mean": -0.92, "tensor": [[-0.91, -0.11, -0.37], [-0.07, -0.83, 0.18], [-0.69, 0.35, -1.01]]}, {"site": "O3", "mean": -1.06, "tensor": [[-1.14, 0.35, 0.7], [0.53, -0.61, -0.62], [0.75, -0.46, -1.44]]}, {"site": "O4", "mean": -0.95, "tensor": [[-0.79, -0.15, -0.4], [-0.05, -0.98, -0.4], [-0.57, -0.6, -1.07]]}, {"site": "O5", "mean": -0.9, "tensor": [[-1.07, 0.36, -0.75], [0.25, -0.84, -0.05], [-0.36, -0.09, -0.79]]}, {"site": "O6", "mean": -0.97, "tensor": [[-1.14, -0.6, -0.51], [-0.46, -1.08, -0.04], [-0.37, -0.01, -0.7]]}, {"site": "O7", "mean": -0.78, "tensor": [[-0.78, 0.3, -0.64], [0.25, -0.42, 0.39], [-0.92, 0.55, -1.13]]}, {"site": "O8", "mean": -0.86, "tensor": [[-1.37, 0.7, -0.86], [0.55, -0.58, 0.28], [-0.6, 0.27, -0.63]]}], "infrared_active_frequencies_cm-1": [48, 51, 59, 80, 82, 97, 100, 105, 110, 130, 142, 159, 162, 167, 172, 174, 176, 212, 241, 246, 255, 257, 258, 266, 268, 307, 317, 319, 339, 342, 344, 366, 371, 380, 433, 686, 686, 696, 696, 773, 776, 778, 782, 784, 786, 788, 791, 819, 877, 1014, 1015, 1024, 1026, 1035, 1037, 1202, 1202, 1225, 1234, 1641, 1657, 1682, 1694], "permittivity_that_each_adds": [0.06, 0.02, 0.0, 0.03, 0.07, 0.01, 0.03, 0.1, 0.01, 0.07, 0.02, 0.06, 0.02, 0.06, 0.03, 0.03, 0.0, 0.1, 0.0, 0.05, 0.03, 0.05, 0.06, 0.0, 0.0, 0.03, 0.0, 0.01, 0.0, 0.01, 0.02, 0.02, 0.21, 0.0, 0.01, 0.0, 0.0, 0.0, 0.0, 0.03, 0.03, 0.02, 0.01, 0.02, 0.0, 0.0, 0.04, 0.11, 0.13, 0.01, 0.01, 0.0, 0.01, 0.0, 0.0, 0.01, 0.01, 0.03, 0.01, 0.08, 0.01, 0.01, 0.0], "other_optical_frequencies_cm-1": [21, 24, 32, 54, 67, 70, 91, 95, 103, 109, 119, 124, 141, 149, 167, 172, 177, 179, 185, 194, 210, 249, 253, 260, 263, 265, 268, 280, 309, 318, 319, 340, 342, 345, 365, 374, 384, 434, 686, 687, 696, 696, 775, 775, 776, 782, 784, 787, 791, 793, 819, 913, 1020, 1021, 1021, 1027, 1034, 1034, 1210, 1212, 1229, 1244, 1651, 1658, 1696, 1700], "highest_polar_longitudinal_frequency_cm-1": 1712}, "ground_state": {"method": "r²SCAN+rVV10", "program": "dft", "energy_above_hull_meV_per_atom": 0, "magnetic_order": "none"}, "notes_on_the_results": {"notes": ["Of the 1.82 that the ions add to the mean permittivity, 0.21 comes from the vibration at 371 cm⁻¹ (kinetic energy 53% Mo and 41% O). The lowest vibration that adds 0.1 or more is at 212 cm⁻¹ (71% O and 29% Mo), and adds 0.10. The polar vibrations' mean frequency, weighted by what each adds and taken over inverse squares, is 187 cm⁻¹. That leaves out those under 80 cm⁻¹, which together add only 0.08.", "The lowest optical vibration's kinetic energy is 51% O, 39% Mo and 10% N, and the highest one's 64% N and 36% O.", "The lowest vibration at Γ, at 21 cm⁻¹, is too near zero to tell whether the crystal would distort.", "The structure's symmetry forbids piezoelectricity."]}, "run_times": {"this_property": ["r²SCAN+rVV10 finite-difference Γ-point phonons with their ground state (44 atoms, 18 k-points): 16 min on 16 vCPUs (Intel Xeon).", "r²SCAN DFPT permittivity and Born charges with their ground state (44 atoms, 18 k-points, further k-points of its own for the field's response): 38 s on 16 vCPUs (Intel Xeon).", "Together these used 4.4 vCPU-hours."]}}